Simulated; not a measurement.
{"formula": "TlAgUSe3", "space_group": "Cmcm", "property": "electric field gradients and quadrupole couplings", "method": {"name": "r²SCAN+rVV10", "program": "dft", "known_error": "These runs use the DFT code's usual PAW data, as the ground state did."}, "notes": ["The gradients are for atoms at rest. Vzz is the tensor's principal value of largest size. A site's number counts its element's sites in the structure's order.", "Spin–orbit coupling is left out, which can move the gradients at and beside Tl and U. In our tests it moved some heavy elements' by next to nothing, and Bi's in Bi₂Se₃ by over half.", "We haven't compared a gradient at Tl with measurement, so the known error doesn't cover it.", "The remaining notes are on the crystal's structure and ground state.", "A partly filled 5f shell has several states in r²SCAN, and a calculation can end in one that is up to 0.1 eV per atom above the lowest, with another gap and another ranking of the magnetic orders.", "The ground state's moments on uranium are the spins alone, without the orbital moments that spin–orbit coupling brings. The real moments on uranium, and their order, may be quite different, or they may vanish.", "r²SCAN puts the filled 5f levels of uranium too high and the empty ones too low, which can close a gap.", "r²SCAN+rVV10 can give a metal moments that are too large, or that the real one lacks, and can choose the wrong order."], "caution": "Some of these results are doubtful; see the notes after them.", "values": {"sites": {"Tl": {"Vzz_1e21_V_per_m2": 3.51, "asymmetry": 0.8}, "Ag": {"Vzz_1e21_V_per_m2": -4.73, "asymmetry": 0.01, "Vzz_axis": "along c"}, "U": {"Vzz_1e21_V_per_m2": null}, "Se1": {"Vzz_1e21_V_per_m2": -9.22, "asymmetry": 0.24}, "Se2": {"Vzz_1e21_V_per_m2": 14.1, "asymmetry": 0.14}}}, "structure": {"cell": {"a": 4.235, "b": 13.965, "c": 10.858}, "sites": [["Tl", "4c", 0, 0.2534, 0.25], ["Ag", "4c", 0, 0.5497, 0.25], ["U", "4a", 0, 0, 0], ["Se", "4c", 0, 0.9318, 0.25], ["Se", "8f", 0, 0.3656, 0.5381]], "relaxed_in": "r²SCAN+rVV10", "starting_structure": "a calculated one from the Open Quantum Materials Database"}, "ground_state": {"method": "r²SCAN+rVV10", "program": "dft", "energy_above_hull_meV_per_atom": 0, "magnetic_order": "antiferromagnetic", "kind_of_order_is_decided_in_this_method": false}, "notes_on_the_results": {"notes": ["In 10²¹ V/m², Vzz comes out as +16.2 (asymmetry 0.11) at U. That isn't given as a value, since the f shell may be partly filled, and this calculation can't be relied on for which of its orbitals are filled.", "By Löwdin's projections in the DFT code, Ag's d orbitals hold 9.80 electrons, and dxy + dx²−y² − (dxz + dyz)/2 − dz² is +0.05, with z along the axis of Vzz. These counts move charge from anions to cations, so they compare only between sites with like neighbours, and to about 0.03 electron. A positive imbalance makes Vzz more positive, but uneven p orbitals, which aren't counted, often outweigh it.", "At Tl, Se1 and Se2, a coarser mesh of k-points may change the gradient by up to a quarter, or by 0.04 × 10²¹ V/m² where it is small.", "The gradients are those of the magnetic state, whose order, uneven filling of the orbitals or slight distortion can give a site a gradient or an asymmetry that the structure's symmetry forbids. Where it makes a site's atoms differ, the largest is given. Vzz runs from −9.22 to −8.92 at Se1.", "The remaining notes are on the crystal's structure and ground state.", "The magnetic order is undecided, since the lowest states are too close to rank with confidence.", "We don't give the ground state's band gap and the band gap with spin–orbit coupling, which are in doubt."]}, "run_times": {"this_property": ["r²SCAN+rVV10 single point with electric field gradients, 2 runs (24 atoms, 300 k-points, spin-polarised): 8.5 to 34 min each on 16 vCPUs (Intel Xeon).", "r²SCAN+rVV10 search for the lowest filling of the orbitals with electric field gradients (24 atoms, 300 k-points, spin-polarised): 61 min on 16 vCPUs (Intel Xeon).", "r²SCAN+rVV10 single point with electric field gradients on a coarser k-mesh as a check, 2 runs (24 atoms, 160 k-points, spin-polarised): 4.5 to 11 min each on 16 vCPUs (Intel Xeon).", "r²SCAN+rVV10 search for the lowest filling of the orbitals with electric field gradients on a coarser k-mesh as a check (24 atoms, 160 k-points, spin-polarised): 81 min on 16 vCPUs (Intel Xeon).", "r²SCAN+rVV10 single point (24 atoms, 160 k-points, spin-polarised): 15 min on 32 vCPUs (Intel Xeon).", "Together these used 61 vCPU-hours."]}}